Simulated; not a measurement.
{"formula": "LiCuNpTe3", "space_group": "Pmma", "property": "altermagnetism and spin splitting", "method": {"name": "r²SCAN+rVV10", "program": "dft", "known_error": "Its classing of a given order agreed with a second analysis for all 137 antiferromagnets in our tests, so it is as sure as the calculated order and structure."}, "notes": ["These values belong to the calculated collinear order, which may well not be the real one, and another order would have others.", "The values leave out spin–orbit coupling.", "The remaining notes are on the crystal's structure and ground state.", "A partly filled 5f shell has several states in r²SCAN, and a calculation can end in one that is up to 0.1 eV per atom above the lowest, with another gap and another ranking of the magnetic orders. An order of the 5f electrons can distort a crystal far more here than it really does: in our tests it strained a cubic one by 3.5%.", "The moments on neptunium are the spins alone, without the orbital moment, which opposes the spin and is usually as large or larger. The real moments on neptunium, and their order, may be quite different, or they may vanish.", "Spin–orbit coupling, which is left out, splits the 5f bands of neptunium, and may change the band gap markedly.", "r²SCAN+rVV10 can choose the wrong magnetic order, or give one to a crystal that really has none."], "caution": "The crystal's structure or ground state is in some doubt; see the notes after the results.", "structure": {"cell": {"a": 11.215, "b": 4.218, "c": 7.06}, "sites": [["Li", "2e", 0.25, 0, 0.3996], ["Cu", "2f", 0.25, 0.5, 0.0288], ["Np", "2a", 0, 0, 0], ["Te", "2e", 0.25, 0, 0.8117], ["Te", "4j", 0.0803, 0.5, 0.2811]], "relaxed_in": "r²SCAN+rVV10", "starting_structure": "a calculated one from the Open Quantum Materials Database"}, "values": {"is_altermagnet": false, "largest_spin_moment_within_a_sphere_μB": 3.35}, "ground_state": {"method": "r²SCAN+rVV10", "program": "dft", "energy_above_hull_meV_per_atom": 64, "magnetic_order": "antiferromagnetic", "kind_of_order_is_decided_in_this_method": false}, "notes_on_the_results": {"notes": ["In the calculated order, spins are opposed in all of the Np–Np pairs at 4.22 Å and in half at 5.61 Å. The real crystal's pattern can be another.", "It isn't an altermagnet, since a translation takes one spin's atoms to the other's, which makes the two spins' bands the same at every k-point. Of the orders that were searched, the best altermagnet lies 2.2 meV per Np higher.", "The remaining notes are on the crystal's structure and ground state.", "The crystal's relaxation began in space group Cmcm with 12 atoms in the primitive cell, and didn't keep that symmetry.", "The pattern of the opposed spins is in doubt, since the order that was lowest in rougher runs seems to lack a change of structure by which the ground state gained.", "In r²SCAN+rVV10, a gap as narrow as this crystal's is often half the real one, or less."]}}